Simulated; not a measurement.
{"formula": "Ba2Sr2La2Cu6O13", "space_group": "Fmm2", "property": "electric field gradients and quadrupole couplings", "method": {"name": "r²SCAN+U (U = 3 eV on Cu)", "program": "dft", "known_error": "In our tests on 74 crystals, none a known magnet or with a U, 83 quadrupole couplings lay typically 10% from the measured ones, but small ones can be far off, and in four salts with nearly degenerate d orbitals Fe's Mössbauer splittings were mostly 1.6 to 3 times too large."}, "notes": ["The gradients are for atoms at rest. Vzz is the tensor's principal value of largest size. A coupling is the size of eQVzz/h, for the isotope's tabulated quadrupole moment Q (Stone, IAEA, INDC(NDS)-0833, 2021). A site's number counts its element's sites in the structure's order.", "The gradients are those of the magnetic state, whose order, uneven filling of the orbitals or slight distortion can give a site a gradient or an asymmetry that the structure's symmetry forbids. Where it makes a site's atoms differ, the largest is given. An NQR line leaves out the hyperfine field of that order, which would split it.", "The remaining notes are on the crystal's structure and ground state.", "In our tests on ten oxides and oxychlorides of divalent Cu, the gap in r²SCAN with a U missed measured ones by 0.4 eV on average, and was from 1.0 too narrow to 0.4 too wide.", "r²SCAN+U can choose the wrong magnetic order, or give one to a crystal that really has none."], "caution": "The crystal's structure or ground state is in some doubt; see the notes after the results.", "values": {"sites": {"Ba": {"Vzz_1e21_V_per_m2": 11.0, "asymmetry": 0.08, "isotope": "137Ba", "quadrupole_coupling_size_MHz": 62.9, "highest_NQR_line_MHz": 31.5}, "Sr": {"Vzz_1e21_V_per_m2": -5.61, "asymmetry": 0.6, "isotope": "87Sr", "quadrupole_coupling_size_MHz": 41.3, "highest_NQR_line_MHz": 6.69}, "La": {"Vzz_1e21_V_per_m2": -12.3, "asymmetry": 0.11, "isotope": "139La", "quadrupole_coupling_size_MHz": 61.2, "highest_NQR_line_MHz": 13.1}, "Cu1": {"Vzz_1e21_V_per_m2": 7.82, "asymmetry": 0.51, "Vzz_axis": "along b (towards a neighbouring O)", "isotope": "63Cu", "quadrupole_coupling_size_MHz": 41.6, "highest_NQR_line_MHz": 21.7}, "Cu2": {"Vzz_1e21_V_per_m2": -10.6, "asymmetry": 0.09, "Vzz_axis": "along c", "isotope": "63Cu", "quadrupole_coupling_size_MHz": 56.5, "highest_NQR_line_MHz": 28.3}, "Cu3": {"Vzz_1e21_V_per_m2": -13.0, "asymmetry": 0.01, "Vzz_axis": "along c", "isotope": "63Cu", "quadrupole_coupling_size_MHz": 69.3, "highest_NQR_line_MHz": 34.7}, "O1": {"Vzz_1e21_V_per_m2": 15.9, "asymmetry": 0.36, "isotope": "17O", "quadrupole_coupling_size_MHz": 9.87, "highest_NQR_line_MHz": 2.89}, "O2": {"Vzz_1e21_V_per_m2": 10.0, "asymmetry": 0.32, "isotope": "17O", "quadrupole_coupling_size_MHz": 6.21, "highest_NQR_line_MHz": 1.83}, "O3": {"Vzz_1e21_V_per_m2": 10.5, "asymmetry": 0.35, "isotope": "17O", "quadrupole_coupling_size_MHz": 6.52, "highest_NQR_line_MHz": 1.91}, "O4": {"Vzz_1e21_V_per_m2": 10.0, "asymmetry": 0.28, "isotope": "17O", "quadrupole_coupling_size_MHz": 6.2, "highest_NQR_line_MHz": 1.83}, "O5": {"Vzz_1e21_V_per_m2": 10.4, "asymmetry": 0.33, "isotope": "17O", "quadrupole_coupling_size_MHz": 6.42, "highest_NQR_line_MHz": 1.89}, "O6": {"Vzz_1e21_V_per_m2": 9.94, "asymmetry": 0.3, "isotope": "17O", "quadrupole_coupling_size_MHz": 6.15, "highest_NQR_line_MHz": 1.81}, "O7": {"Vzz_1e21_V_per_m2": 10.3, "asymmetry": 0.36, "isotope": "17O", "quadrupole_coupling_size_MHz": 6.36, "highest_NQR_line_MHz": 1.86}, "O8": {"Vzz_1e21_V_per_m2": 6.65, "asymmetry": 0.13, "isotope": "17O", "quadrupole_coupling_size_MHz": 4.11, "highest_NQR_line_MHz": 1.23}, "O9": {"Vzz_1e21_V_per_m2": 6.85, "asymmetry": 0.25, "isotope": "17O", "quadrupole_coupling_size_MHz": 4.24, "highest_NQR_line_MHz": 1.26}}}, "structure": {"cell": {"a": 7.717, "b": 7.907, "c": 23.447}, "sites": [["Ba", "8d", 0.2446, 0, 0], ["Sr", "8d", 0.2474, 0, 0.1903], ["La", "8d", 0.2503, 0, 0.8415], ["Cu", "8c", 0, 0.2355, 0.0961], ["Cu", "8c", 0, 0.249, 0.4186], ["Cu", "8c", 0, 0.2483, 0.7637], ["O", "4a", 0, 0, 0.1084], ["O", "4a", 0, 0, 0.2699], ["O", "4a", 0, 0, 0.4091], ["O", "4a", 0, 0, 0.7769], ["O", "4a", 0, 0, 0.9108], ["O", "8b", 0.25, 0.25, 0.2735], ["O", "8b", 0.25, 0.25, 0.4085], ["O", "8c", 0, 0.2064, 0.6705], ["O", "8c", 0, 0.2359, 0.5188]], "relaxed_in": "r²SCAN+U (U = 3 eV on Cu)", "starting_structure": "a calculated one from the Materials Project"}, "ground_state": {"method": "r²SCAN+U", "program": "dft", "energy_above_hull_meV_per_atom": 27, "magnetic_order": "antiferromagnetic", "kind_of_order_is_decided_in_this_method": false}, "notes_on_the_results": {"notes": ["By Löwdin's projections, Cu1's d orbitals hold 9.36 electrons, and dxy + dx²−y² − (dxz + dyz)/2 − dz² is +0.14, with z along the axis of Vzz; Cu2's d orbitals hold 9.33 electrons, and dxy + dx²−y² − (dxz + dyz)/2 − dz² is −0.54, with z along the axis of Vzz; Cu3's d orbitals hold 9.32 electrons, and dxy + dx²−y² − (dxz + dyz)/2 − dz² is −0.55, with z along the axis of Vzz. These counts move charge from anions to cations, so they compare only between sites with like neighbours, and to about 0.03 electron. A positive imbalance makes Vzz more positive, but uneven p orbitals, which aren't counted, often outweigh it.", "The remaining notes are on the crystal's structure and ground state.", "The magnetic order is undecided, since the states that were compared may fill their orbitals differently.", "The electrons with a U may settle in several states, and this is the lowest that a search found in this cell."]}, "run_times": {"this_property": ["r²SCAN+U single point with electric field gradients (25 atoms, 100 k-points, spin-polarised): 1.7 min on 16 vCPUs (AMD EPYC).", "r²SCAN+U single point (25 atoms, 100 k-points, spin-polarised): 1.7 min on 16 vCPUs (AMD EPYC).", "Together these used 55 vCPU-minutes."]}}